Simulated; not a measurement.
{"formula": "TeSe2", "space_group": "P1", "property": "spin–orbit splittings at the band edges", "method": {"name": "r²SCAN with spin–orbit coupling", "program": "dft", "known_error": "In our tests on 11 semiconductors with no atom heavier than tellurium, r²SCAN's split-off energies were typically 5% under the measured ones (in Carrier and Wei, arXiv:cond-mat/0403409), while its gaps are usually too narrow, and its spin splittings have had only one test against measurement (Sakano et al., arXiv:1205.3005)."}, "notes": ["The bands, and so the gap, were made self-consistent with spin–orbit coupling, with no atom moved.", "The ground state's gap with the coupling is from another run, whose band edges were sought in another way.", "Coordinates of k are in the reciprocal axes of the conventional cell.", "The remaining notes are on the crystal's structure and ground state.", "Without spin–orbit coupling, a narrow gap in r²SCAN+rVV10 of a compound of Sb, Te, Hg or Tl can be too wide as well as too narrow."], "values": {"r²SCAN_gap_without_the_coupling_eV": 0.64, "r²SCAN_gap_with_the_coupling_eV": 0.55, "valence_top_at": "near k = (0.25, 0.44, 0.05)", "conduction_bottom_at": "near k = (0.31, −0.49, 0)", "valence_spin_splitting_meV": 160, "conduction_spin_splitting_meV": 30}, "structure": {"cell": {"a": 4.347, "b": 5.297, "c": 7.586, "alpha": 90.43, "beta": 90.72, "gamma": 90.34}, "sites": [["Te", "1a", 0, 0, 0], ["Te", "1a", 0.4134, 0.6482, 0.1375], ["Se", "1a", 0.3912, 0.3296, 0.8771], ["Se", "1a", 0.5907, 0.9794, 0.5094], ["Se", "1a", 0.9226, 0.6515, 0.6199], ["Se", "1a", 0.9254, 0.3112, 0.4011]], "relaxed_in": "r²SCAN+rVV10", "starting_structure": "a calculated one from the Alexandria database"}, "ground_state": {"method": "r²SCAN+rVV10", "program": "dft", "energy_above_hull_meV_per_atom": 21, "magnetic_order": "none"}, "notes_on_the_results": {"notes": ["Without the coupling, neither edge is a threefold level that lies clear of the other bands, so no split-off energy is given.", "Spins at the valence edge: the band's two branches lie 156 meV apart, with their spins roughly along [2 3 −1]. The edge is a valley away from the k-points at which time reversal makes them meet, so it has no linear coefficient. Of such points the band comes nearest to the edge at the zone-boundary point k = (0, 0.5, 0), 72 meV lower, near which its branches part by 2αk, with α of 0.50 eV Å roughly along [0 2 1], 0.06 roughly along [1 3 −3], and next to nothing at right angles to both.", "Spins at the conduction edge: the band's two branches lie 30 meV apart, with their spins roughly along [1 −1 0]. The edge is a valley away from the k-points at which time reversal makes them meet, so it has no linear coefficient. Of such points the band comes nearest to the edge at the zone-boundary point k = (0, 0.5, 0), 127 meV higher, near which its branches part by 2αk, with α of 0.71 eV Å roughly along [0 3 2], 0.15 roughly along [0 3 −2], and next to nothing at right angles to both.", "The remaining notes are on the crystal's structure and ground state.", "The crystal lies 21 meV per atom above another structure of this formula, one from the Materials Project in space group C2."]}, "run_times": {"this_property": ["r²SCAN single point, 2 runs (6 atoms): 11 s (60 k-points) and 25 s (224 k-points) on 4 vCPUs (AMD EPYC).", "r²SCAN single point with band energies (6 atoms, 120 k-points, bands at 336 k-points): 16 s on 16 vCPUs (AMD EPYC).", "r²SCAN single point with band energies, 3 runs (6 atoms, 120 k-points): from 16 s (bands at 15 k-points) to 25 s (bands at 60 k-points) on 4 vCPUs (AMD EPYC), summing to 65 s.", "r²SCAN+SOC single point with band energies (6 atoms, 80 k-points, with a search for the band edges over many further k-points): 24 s on 16 vCPUs (AMD EPYC).", "Together these used 17 vCPU-minutes."]}}